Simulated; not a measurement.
{"formula": "NaS2", "space_group": "I-42d", "property": "lattice thermal conductivity", "of": {"temperature_K": 300}, "method": {"name": "the phonons' Boltzmann equation with three-phonon, four-phonon and isotope scattering, and wave-like tunnelling between branches, on forces from r²SCAN", "program": "The DFT code, phono3py 4.13 and FourPhonon 1.3, with our own scripts for the force constants", "known_error": "In our test of r²SCAN near 300 K on 7 crystals with such strongly damped phonons, it was typically a factor of 1.4 from the measured value, and mostly too low."}, "notes": ["The conductivity is a mean over directions, for the perfect lattice as it is at 0 K, whether or not that survives to this temperature.", "The force constants were fitted to the forces in 58 randomly displaced supercells, with Born charges found by perturbation theory with r²SCAN.", "The strongest bonds set the cubic forces' share, which says little of a loosely held atom.", "The carriers' medians are weighted by the heat that each mode carries, and that of the free path needn't be the product of the other two. These medians follow whichever modes still carry the heat, so more scattering can raise them.", "Branches are counted from the lowest at each wavevector.", "The phonons' mesh has 250 wavevectors, and a listed mode's share of the heat is that of all its equivalent wavevectors together. The modes nearest Γ also stand for the longer waves that the mesh misses, so their shares, and those of the lowest frequencies, depend on the mesh. The four-phonon rates are sampled at random, so the lifetime and share of a mode that is scattered mostly that way can be far off.", "Tunnelling between branches is in the conductivity, and is left out of the shares of the heat and of the medians.", "An element's sites are numbered in the order in which the structure lists them.", "Wavevectors q are in the reciprocal axes of the conventional cell.", "The remaining notes are on the crystal's structure and ground state.", "The gap in r²SCAN is typically 20 to 30% too narrow, by our tests."], "caution": "Some of these results are doubtful; see the notes after them.", "structure": {"cell": {"a": 9.622, "c": 11.714}, "sites": [["Na", "8c", 0, 0, 0.1747], ["Na", "8d", 0.2708, 0.25, 0.125], ["S", "16e", 0.0325, 0.2531, 0.2968], ["S", "16e", 0.1171, 0.6468, 0.6483]], "relaxed_in": "r²SCAN", "starting_structure": "a measured one from the Crystallography Open Database"}, "values": {"conductivity_W_per_m_K": 0.63, "conductivity_by_axis_W_per_m_K": {"a": 0.68, "b": 0.68, "c": 0.52}, "isotopically_pure_conductivity_W_per_m_K": 0.63, "conductivity_in_100_nm_grains_W_per_m_K": 0.58, "conductivity_by_axis_within_one_100_nm_grain_W_per_m_K": {"a": 0.63, "b": 0.63, "c": 0.49}, "frequency_below_which_heat_is_carried_in_100_nm_grains_cm-1": {"50%": 34, "90%": 109}, "percent_of_heat_by_the_lowest_three_branches_in_100_nm_grains": 72, "lattice_thermal_diffusivity_mm2_per_s": 0.38, "isochoric_heat_capacity_MJ_per_m3_K": 1.67, "heat_carriers": {"median_free_path_nm": 8.6, "median_speed_km_per_s": 2.0, "median_lifetime_ps": 3.2, "percent_of_heat_capacity_that_carries_half_the_heat": 0.41}, "frequency_below_which_heat_is_carried_cm-1": {"50%": 31, "90%": 98}, "percent_of_heat_by_frequency_cm-1": {"0 to 20": 25, "20 to 40": 44, "40 to 60": 13, "60 to 80": 6, "80 to 100": 3, "100 to 120": 3, "120 to 140": 2, "140 to 160": 1, "over 160": 4}, "percent_of_heat_by_branch": {"1": 19, "2": 34, "3": 23, "4": 3, "5": 2, "6": 1, "7 to 72": 18}, "modes_that_carry_the_most_heat": [{"branch": 2, "at": "q = (1/5, 0, 0)", "equivalent_wavevectors": 4, "frequency_cm-1": 15, "speed_km_per_s": 2.2, "lifetime_ps": 26, "percent_of_heat": 9.4}, {"branch": 3, "at": "q = (1/5, 0, 0)", "equivalent_wavevectors": 4, "frequency_cm-1": 28, "speed_km_per_s": 3.9, "lifetime_ps": 5.6, "percent_of_heat": 6.6}, {"branch": 2, "at": "q = (1/5, 0, 1/5)", "equivalent_wavevectors": 8, "frequency_cm-1": 20, "speed_km_per_s": 2.1, "lifetime_ps": 10, "percent_of_heat": 5.7}, {"branch": 3, "at": "q = (1/5, 0, 1/5)", "equivalent_wavevectors": 8, "frequency_cm-1": 35, "speed_km_per_s": 3.7, "lifetime_ps": 3.2, "percent_of_heat": 5.4}, {"branch": 3, "at": "q = (0, 0, 1/5)", "equivalent_wavevectors": 2, "frequency_cm-1": 23, "speed_km_per_s": 3.9, "lifetime_ps": 9.5, "percent_of_heat": 4.2}, {"branch": 1, "at": "q = (1/5, 0, 1/5)", "equivalent_wavevectors": 8, "frequency_cm-1": 19, "speed_km_per_s": 2.0, "lifetime_ps": 6.8, "percent_of_heat": 3.5}, {"branch": 1, "at": "q = (1/5, 0, 0)", "equivalent_wavevectors": 4, "frequency_cm-1": 13, "speed_km_per_s": 2.0, "lifetime_ps": 9.4, "percent_of_heat": 2.9}, {"branch": 3, "at": "q = (1/5, 1/5, 0)", "equivalent_wavevectors": 4, "frequency_cm-1": 39, "speed_km_per_s": 3.6, "lifetime_ps": 3.0, "percent_of_heat": 2.4}], "heat_capacity_weighted_anharmonic_linewidth_percent_of_frequency": 7.1, "that_linewidth_without_four_phonon_scattering_percent": 4.6, "cubic_forces_at_classical_thermal_displacements_percent_of_harmonic": 26, "four_phonon_percent_of_heat_carrying_phonons_scattering": 20, "tunnelling_percent_of_conductivity": 50}, "ground_state": {"method": "r²SCAN", "program": "dft", "energy_above_hull_meV_per_atom": 0, "magnetic_order": "none"}, "notes_on_the_results": {"notes": ["The conductivity would be 13% higher without four-phonon scattering, and unchanged in the relaxation-time approximation.", "Our own correction for the longest sound waves, which phono3py's mesh samples poorly, gives 10% of the conductivity.", "The grains' walls are taken to scatter every phonon. The conductivity in grains includes 0.31 W/(m K) of tunnelling, which was calculated again with the walls' scattering added to the modes' widths. The values by axis within one grain include tunnelling.", "Tunnelling isn't calculated again for the mean values without four-phonon scattering and with one isotope of each element, but is held at 0.31 W/(m K).", "By the fitted force constants, the lowest optical mode at Γ is 45 cm⁻¹, with 56% of its kinetic energy on S (35% on S1 and 21% on S2) and 44% on Na (39% on Na1); and the lowest mode of the waves that double the cell, at q = (1/2, 0, 1/2), is 37 cm⁻¹, with 53% of its kinetic energy on S (35% on S1 and 18% on S2) and 47% on Na (35% on Na1 and 12% on Na2). Under 40 cm⁻¹ the fit can be off by tens of cm⁻¹, and can hide a weak instability. A mode can be low because its atoms are heavy, so these shares needn't show which atom is held most loosely.", "At 300 K its phonons are strongly damped. Heat then also shifts their frequencies, which is left out, and can change the value by a third or more.", "A separate calculation of its harmonic spectrum, by frozen waves, found no imaginary mode at its own wavevectors."]}, "run_times": {"this_property": ["Drawing of randomly displaced supercells: 2 s on 4 vCPUs (AMD EPYC).", "r²SCAN single point, 35 runs: from 23 s to 2.3 min (both of those: 72 atoms, 4 k-points) on 4 vCPUs, summing to 34 min.", "r²SCAN single point, 27 runs: from 8 s (72 atoms, 4 k-points) to 53 s (120 atoms, 12 k-points) on 16 vCPUs, summing to 9.1 min.", "r²SCAN DFPT permittivity and Born charges with their ground state (24 atoms, 3×3×3 k-mesh, further k-points of its own for the field's response): 29 s on 4 vCPUs (Intel Xeon 6975P-C).", "phono3py and FourPhonon, phonon Boltzmann transport with three-phonon scattering and randomly sampled four-phonon processes, after a fit of force constants to given forces (24 atoms, 250 three-phonon q-points): 3.1 min on 16 vCPUs (AMD EPYC).", "Together these used 5.6 vCPU-hours."]}}